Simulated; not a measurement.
{"formula": "Cs2NdInCl6", "space_group": "P2_1/c", "property": "orbital make-up of the electronic states", "method": {"name": "r²SCAN+rVV10, with Löwdin's projections of the states", "program": "our DFT code", "known_error": "In our tests on 61 crystals, our DFT code and VASP agreed within 0.05 eV on a centre and 1 point on a share nine times in ten, but another choice of orbitals often changes a share by 10 to 60% of itself, and typically moves a centre by 0.1 eV, or by 0.3 for an early metal's d and 0.7 for a metal's p."}, "notes": ["Our DFT code projects the states on free atoms' orbitals, made orthogonal by Löwdin's method, and our own script averages over energy, so counts and shares are approximate.", "A shell's centre is the mean energy of the middle 80% of its filled states, over all its element's atoms, and its marks are the means around their 10% and 90% points. Its count includes its share of the bonds, so a formally empty shell has one too.", "Energies are from the valence-band top, and states are counted down to −17 eV. A shell may have gaps between its marks, so its centre is a mean and needn't be a level. Weight in a distant band can pull a mark far out, and the centre too.", "The shares of the highest filled and the lowest empty state are means over any states that are degenerate with them. Those within 0.3 eV can differ, since a flatter band nearby can outweigh that state.", "The rest of the states lies in shells that aren't named, such as most elements' outer s, or in no orbital, as between the atoms. Most metals' empty p shells aren't projected on, so their neighbours' counts and shares take in part of that weight.", "The empty d shell of Cs isn't projected on, so the other atoms' shares take in part of that weight.", "The d shell of Nd is wide enough to take in part of the neighbours' states, so its weight in the filled states can be too high.", "These states are calculated without spin–orbit coupling, which would split Cs 5p and In 5p.", "The remaining notes are on the crystal's structure and ground state.", "Nd is calculated as trivalent, with its 4f electrons held in the core, so their moment and levels are left out. Its PAW file is pslibrary's, regenerated with an added f projector that was set by agreement with VASP.", "The gap in r²SCAN+rVV10 is usually too narrow, but the 4f levels that are left out, above all Pr's and Tb's, can really lie inside a wide gap, and make the real one narrower still."], "structure": {"cell": {"a": 7.526, "b": 8.329, "c": 13.437, "beta": 122.65}, "sites": [["Cs", "4e", 0.2782, 0.0745, 0.7468], ["Nd", "2a", 0, 0, 0], ["In", "2d", 0.5, 0, 0.5], ["Cl", "4e", 0.1557, 0.0201, 0.2362], ["Cl", "4e", 0.2121, 0.716, 0.0407], ["Cl", "4e", 0.3404, 0.1725, 0.0368]], "relaxed_in": "r²SCAN+rVV10", "starting_structure": "a calculated one from the Alexandria database"}, "values": {"filled_shells": {"Cs 5p": {"electrons_per_atom": 6.0, "centre_eV": -7.51, "lower_mark_eV": -7.6, "upper_mark_eV": -7.4}, "Nd 5d": {"electrons_per_atom": 1.6, "centre_eV": null, "lower_mark_eV": null, "upper_mark_eV": -2.4}, "In 5s": {"electrons_per_atom": 1.9, "centre_eV": -1.93, "lower_mark_eV": -4.5, "upper_mark_eV": -0.1}, "In 5p": {"electrons_per_atom": 0.8, "centre_eV": null, "lower_mark_eV": null, "upper_mark_eV": -2.5}, "Cl 3p": {"electrons_per_atom": 5.5, "centre_eV": -2.6, "lower_mark_eV": -3.6, "upper_mark_eV": -2.0}}, "shares_within_0.3_eV_of_the_valence_band_top_percent": {"In 5s": 53, "Cl 3p": 39, "Nd 5d": 3, "the rest": 5}, "shares_within_0.3_eV_of_the_conduction_band_bottom_percent": {"Nd 5d": 62, "In 5p": 21, "Cl 3p": 6, "the rest": 11}, "shares_of_the_highest_filled_state_percent": {"In 5s": 52, "Cl 3p": 44, "the rest": 4}, "shares_of_the_lowest_empty_state_percent": {"Nd 5d": 56, "In 5p": 28, "Cl 3p": 3, "the rest": 13}}, "ground_state": {"method": "r²SCAN+rVV10", "program": "our DFT code", "energy_above_hull_meV_per_atom": 54, "magnetic_order_without_4f_moments": "none"}, "notes_on_the_results": {"notes": ["Part of Nd 5d lies far down, among the s bands, which pull its lower mark down to −14.8 eV, and can pull its centre too, which comes out at −4.54 eV, so neither is given as a value.", "Part of In 5p lies far down, among the s bands, which pull its lower mark down to −14.8 eV, and can pull its centre too, which comes out at −5.50 eV, so neither is given as a value.", "The highest energy at which Cs 5p holds most of the states is −7.40 eV, and the next band begins 2.70 eV above that."]}, "run_times": {"this_property": ["Our DFT code, r²SCAN+rVV10 single point with density of states (20 atoms, 36 k-points, 280-point k-mesh for the density of states): 1.8 min on 16 vCPUs (Intel Xeon)."]}}